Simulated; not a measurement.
{"formula": "Fe2HfSnO6", "space_group": "P1", "property": "relaxed structure and formation energy", "method": {"name": "r²SCAN+U (U = 2.5 eV on Fe)", "program": "dft", "known_error": "On oxides and halides with a U in our tests, it missed measured formation enthalpies by 0.03 eV per atom and volumes by 1% on average. Its competing phases and elements may have used any of our builds. Put on one zero, their energies agreed within 0.13 meV per atom in nine of ten, but about one magnetic run in fifty ended in another state."}, "notes": ["A learned potential took the relaxation's first steps, and DFT finished it. No distortion of lower symmetry was looked for, except any that an order of spins or orbitals brings, so the crystal may be unstable against one.", "The values with spin–orbit coupling rest on a further run, with no atom moved and the spins started along c. All the others leave it out.", "The hull is built from a list of measured and predicted phases of these elements, in the same method. Most of those were relaxed by a learned potential and then loosely by DFT, which in a few left the potential's cell as it was.", "The energies of the metals with a U, and of O₂, F₂ and Cl₂, each have a shift that is fitted to measured formation enthalpies.", "A label such as Fe1 counts that element's sites, in the structure's order.", "Our list of phases has no other structure of this formula, so none was compared.", "In our tests on oxides, the gap in r²SCAN with a U missed measured ones by 0.5 eV on average, and was about as often too wide as too narrow.", "r²SCAN+U can choose the wrong magnetic order, or give one to a crystal that really has none."], "caution": "Some of these results are doubtful; see the notes after them.", "values": {"formation_energy_eV_per_atom": -2.303, "energy_above_hull_meV_per_atom": 35, "band_gap_eV": 2.05, "gap_is_direct": false, "least_direct_gap_eV": 2.16, "density_g_per_cm3": 7.2, "volume_Å3_per_atom": 11.65, "magnetic_order": "ferrimagnetic", "kind_of_order_is_decided_in_this_method": true, "net_moment_μB_per_formula_unit": 0.0, "formation_energy_with_spin_orbit_eV_per_atom": -2.299, "band_gap_with_spin_orbit_eV": 2.05, "dimensions_of_bonding": 3, "is_polar": true, "nearest_neighbours_Å": {"Fe–O": 2.02, "Sn–O": 2.02, "Hf–O": 2.03}, "neighbours": {"Fe1 and Fe2": "6 O at 2.02 to 2.32 Å [FeO₆ octahedron, uneven bonds, angles 74 to 110°]", "Hf": "6 O at 2.03 to 2.19 Å [HfO₆ octahedron, angles 80 to 100°]", "Sn": "6 O at 2.02 to 2.14 Å [SnO₆ octahedron, angles 81 to 100°]", "O1, O2, O3 and O6": "1 Sn at 2.02 to 2.10 Å, 2 Fe at 2.08 to 2.32 Å and 1 Hf at 2.03 to 2.14 Å", "O4 and O5": "2 Fe (1 at 2.02 to 2.03 and 1 at 2.27 to 2.31 Å), 1 Hf at 2.05 to 2.19 Å and 1 Sn at 2.05 to 2.14 Å"}, "shortest_distances_of_other_pairs_Å": {"Fe–Hf": 2.98, "Fe–Sn": 3.0, "Fe–Fe": 3.84, "Hf–Sn": 3.85}, "lowest_mixture_of_other_formulas": [{"formula": "Fe3O4", "space_group": "Imma", "share_of_atoms": 0.35, "formation_energy_eV_per_atom": -1.65, "structure_is_from": "the Materials Project"}, {"formula": "HfO2", "space_group": "P2_1/c", "share_of_atoms": 0.3, "formation_energy_eV_per_atom": -3.9, "structure_is_from": "the Materials Project"}, {"formula": "SnO2", "space_group": "P4_2/mnm", "share_of_atoms": 0.3, "formation_energy_eV_per_atom": -1.968, "structure_is_from": "the Materials Project"}, {"formula": "Fe", "share_of_atoms": 0.05}], "energy_above_that_mixture_meV_per_atom": 35}, "structure": {"cell": {"a": 5.285, "b": 5.34, "c": 5.64, "alpha": 61.88, "beta": 62.25, "gamma": 60.59}, "sites": [["Fe", "1a", 0, 0, 0], ["Fe", "1a", 0.4991, 0.5002, 0.5089], ["Hf", "1a", 0.2154, 0.2005, 0.3702], ["Sn", "1a", 0.7098, 0.7017, 0.8765], ["O", "1a", 0.0895, 0.8137, 0.6639], ["O", "1a", 0.3274, 0.5838, 0.1792], ["O", "1a", 0.4103, 0.0816, 0.6842], ["O", "1a", 0.6028, 0.9247, 0.1608], ["O", "1a", 0.8142, 0.4233, 0.6647], ["O", "1a", 0.9273, 0.3187, 0.1628]], "relaxed_in": "r²SCAN+U (U = 2.5 eV on Fe)", "before_relaxation": {"source": "a calculated one from the Alexandria database", "space_group": "P1", "cell": {"a": 5.351, "b": 5.392, "c": 5.699, "alpha": 61.85, "beta": 62.15, "gamma": 60.43}, "sites": [["Fe", "1a", 0, 0, 0], ["Fe", "1a", 0.4986, 0.5003, 0.5078], ["Hf", "1a", 0.2137, 0.2018, 0.3724], ["Sn", "1a", 0.7094, 0.7027, 0.8767], ["O", "1a", 0.0887, 0.817, 0.665], ["O", "1a", 0.3246, 0.5833, 0.1792], ["O", "1a", 0.4108, 0.0829, 0.6814], ["O", "1a", 0.5973, 0.9267, 0.1636], ["O", "1a", 0.8168, 0.4219, 0.6652], ["O", "1a", 0.9287, 0.3176, 0.1652]]}}, "notes_on_the_results": {"notes": ["Through its 6 O, Fe1 shares a face with 1 Hf, edges with 3 Sn, and corners with 6 Fe (Fe–O–Fe 124 to 127°) and 3 Hf. Through its 6 O, Fe2 shares a face with 1 Sn, edges with 3 Hf, and corners with 6 Fe (Fe–O–Fe 124 to 127°) and 3 Sn. Through its 6 O, Hf shares a face with 1 Fe, edges with 3 Fe, and corners with 3 Fe and 6 Sn. Through its 6 O, Sn shares a face with 1 Fe, edges with 3 Fe, and corners with 3 Fe and 6 Hf.", "The formation energy is relative to Fe's fitted energy, hcp Hf, grey Sn and O₂'s fitted energy.", "The lowest calculated mixture of competing phases rests on the fitted energy of Fe, with which that metal's compounds are usually off by 0.1 eV for each of its atoms, and seldom by over 0.3. Alloys and other metal-rich compounds of Fe are left out in r²SCAN+U, and one of them might lower the mixture.", "Its opposed Fe moments are equal, as in an antiferromagnet, and it counts as ferrimagnetic only because no symmetry relates their sites.", "Occupations of the d shells' natural orbitals, out of 1 for each spin, with U = 2.5 eV on Fe: Fe1, majority 1.00 × 2, 0.99 × 3 and minority 0.98, 0.13, 0.08, 0.04, 0.03; Fe2, majority 1.00 × 2, 0.99 × 3 and minority 0.98, 0.12, 0.08, 0.04 × 2.", "The electrons with a U may settle in several states, and this is the lowest that a search found in this cell.", "The band gap is indirect, from a point near k = (0.34, −0.21, 0.11) to Γ. Both edges of the gap belong to the spin of the negative moments. The least direct gap within one spin lies at Γ. Here k is in the reciprocal axes of the conventional cell."]}, "run_times": {"relaxation_and_ground_state": ["The learned potential PET-OMat, first guess at the structure, which DFT may not use (10 atoms): 9 s on 4 vCPUs (Intel Xeon).", "r²SCAN+U single point, 14 runs (10 atoms): from 14 s (100 k-points, light settings) to 56 s (100 k-points, spin-polarised) on 4 vCPUs (AMD EPYC), summing to 6.8 min.", "r²SCAN+U single point, 14 runs (20 atoms, 40 k-points, spin-polarised, light settings): 16 to 22 s each on 16 vCPUs (AMD EPYC), summing to 4.4 min.", "r²SCAN+U search for the lowest filling of the orbitals, 2 runs (10 atoms, 3×3×3 k-mesh, spin-polarised, light settings): 27 s to 1.8 min each on 4 vCPUs (AMD EPYC).", "r²SCAN+U relaxation, 3 runs (10 atoms, spin-polarised): from 41 s (100 k-points, 8 steps) to 75 s (7×7×7 k-mesh, 6 steps) on 16 vCPUs (AMD EPYC), summing to 2.7 min.", "r²SCAN+U single point with band energies, 2 runs (10 atoms, 7×7×7 k-mesh, spin-polarised): 30 s (bands at 22 k-points) and 49 s (bands at 262 k-points) on 16 vCPUs (AMD EPYC).", "r²SCAN+U single point with band energies (10 atoms, 60 k-points, bands at 18 k-points, spin-polarised): 26 s on 4 vCPUs (AMD EPYC).", "r²SCAN+U+SOC single point with band energies (10 atoms, 60 k-points, bands at 18 k-points): 31 s on 16 vCPUs (AMD EPYC).", "Together these used 3.0 vCPU-hours."]}}